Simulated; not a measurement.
{"formula": "Y2Ag5Al5", "space_group": "Pmmm", "property": "electric field gradients and quadrupole couplings", "method": {"name": "r²SCAN", "program": "dft", "known_error": "In our tests on 74 crystals, 83 quadrupole couplings of various elements lay typically 10% from the measured ones, and within 25% four times in five, though small ones can be far off."}, "notes": ["The gradients are for atoms at rest. Vzz is the tensor's principal value of largest size. A coupling is the size of eQVzz/h, for the isotope's tabulated quadrupole moment Q (Stone, IAEA, INDC(NDS)-0833, 2021). A site's number counts its element's sites in the structure's order."], "caution": "Some of these results are doubtful; see the notes after them.", "values": {"sites": {"Y1": {"Vzz_1e21_V_per_m2": 5.21, "asymmetry": 0.32}, "Y2": {"Vzz_1e21_V_per_m2": 3.67, "asymmetry": 0.22}, "Ag1": {"Vzz_1e21_V_per_m2": -4.46, "asymmetry": 0.26}, "Ag2": {"Vzz_1e21_V_per_m2": -4.61, "asymmetry": 0.36}, "Ag3": {"Vzz_1e21_V_per_m2": -2.86, "asymmetry": 0.01}, "Al1": {"Vzz_1e21_V_per_m2": -0.27, "asymmetry": 0.29, "Vzz_axis": "along a", "isotope": "27Al", "quadrupole_coupling_size_MHz": 0.943, "highest_NQR_line_MHz": 0.278}, "Al2": {"Vzz_1e21_V_per_m2": -0.37, "asymmetry": 0.44, "Vzz_axis": "along a", "isotope": "27Al", "quadrupole_coupling_size_MHz": 1.31, "highest_NQR_line_MHz": 0.378}}}, "structure": {"cell": {"a": 4.4, "b": 5.41, "c": 9.483}, "sites": [["Y", "1a", 0, 0, 0], ["Y", "1g", 0, 0.5, 0.5], ["Ag", "1d", 0.5, 0, 0.5], ["Ag", "2q", 0, 0, 0.3211], ["Ag", "2r", 0, 0.5, 0.1659], ["Al", "1f", 0.5, 0.5, 0], ["Al", "4v", 0.5, 0.2518, 0.2552]], "relaxed_in": "r²SCAN", "starting_structure": "a calculated one from the Open Quantum Materials Database"}, "ground_state": {"method": "r²SCAN", "program": "dft", "energy_above_hull_meV_per_atom": 0, "magnetic_order": "none"}, "notes_on_the_results": {"notes": ["At Al1, a coarser mesh of k-points changes the gradient by 10%.", "At Al2, a coarser mesh of k-points changes the gradient by 21%.", "By Löwdin's projections, Al1's p orbital along the axis of Vzz holds 0.97 electrons, and the two across it 0.80 each on average; Al2's p orbital along the axis of Vzz holds 0.98 electrons, and the two across it 0.86 each on average. These counts move charge from anions to cations, so they compare only between sites with like neighbours, and to about 0.03 electron. In our tests an imbalance of under 0.2 electron followed the gradient poorly.", "At Y1, Y2, Ag1, Ag2 and Ag3, a coarser mesh of k-points may change the gradient by up to a quarter, or by 0.04 × 10²¹ V/m² where it is small."]}, "run_times": {"this_property": ["r²SCAN single point with electric field gradients (12 atoms, 880 k-points): 14 s on 16 vCPUs (AMD EPYC).", "r²SCAN single point with electric field gradients (12 atoms, 392 k-points): 26 s on 4 vCPUs (AMD EPYC).", "r²SCAN single point (12 atoms, 392 k-points): 37 s on 4 vCPUs (AMD EPYC).", "Together these used 7.9 vCPU-minutes."]}}